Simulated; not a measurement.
{"formula": "KLiCo2Cl6", "space_group": "C2/c", "property": "electric field gradients and quadrupole couplings", "method": {"name": "r²SCAN+U+rVV10 (U = 2.3 eV on Co)", "program": "dft", "known_error": "In our tests on 74 crystals, none a known magnet or with a U, 83 quadrupole couplings lay typically 10% from the measured ones, but small ones can be far off, and in four salts with nearly degenerate d orbitals Fe's Mössbauer splittings were mostly 1.6 to 3 times too large."}, "notes": ["The gradients are for atoms at rest. Vzz is the tensor's principal value of largest size. A coupling is the size of eQVzz/h, for the isotope's tabulated quadrupole moment Q (Stone, IAEA, INDC(NDS)-0833, 2021). A site's number counts its element's sites in the structure's order.", "The gradients are those of the magnetic state, whose order, uneven filling of the orbitals or slight distortion can give a site a gradient or an asymmetry that the structure's symmetry forbids. Where it makes a site's atoms differ, the largest is given. An NQR line leaves out the hyperfine field of that order, which would split it.", "The remaining notes are on the crystal's structure and ground state.", "In our tests on five chlorides and bromides, the gap in r²SCAN with a U was up to 1.5 eV too narrow.", "r²SCAN+U+rVV10 can choose the wrong magnetic order, or give one to a crystal that really has none."], "caution": "Some of these results are doubtful; see the notes after them.", "values": {"sites": {"K": {"Vzz_1e21_V_per_m2": 0.7, "asymmetry": 0.25, "isotope": "39K", "quadrupole_coupling_size_MHz": 1.02, "highest_NQR_line_MHz": 0.515}, "Li": {"Vzz_1e21_V_per_m2": 0.111, "asymmetry": 0.85, "isotope": "7Li", "quadrupole_coupling_size_MHz": 0.107, "highest_NQR_line_MHz": 0.06}, "Co": {"Vzz_1e21_V_per_m2": 2.0, "asymmetry": 0.69, "isotope": "59Co", "quadrupole_coupling_size_MHz": 20.3, "highest_NQR_line_MHz": 4.14}, "Cl1": {"Vzz_1e21_V_per_m2": 9.86, "asymmetry": 0.46, "Vzz_axis": "towards a neighbouring Co", "isotope": "35Cl", "quadrupole_coupling_size_MHz": 19.5, "highest_NQR_line_MHz": 10.1}, "Cl2": {"Vzz_1e21_V_per_m2": 9.33, "asymmetry": 0.3, "Vzz_axis": "towards a neighbouring Co", "isotope": "35Cl", "quadrupole_coupling_size_MHz": 18.4, "highest_NQR_line_MHz": 9.35}, "Cl3": {"Vzz_1e21_V_per_m2": -11.1, "asymmetry": 0.82, "Vzz_axis": "at 87° to its shortest bond (to Co)", "isotope": "35Cl", "quadrupole_coupling_size_MHz": 21.9, "highest_NQR_line_MHz": 12.1}}}, "structure": {"cell": {"a": 15.473, "b": 11.577, "c": 6.995, "beta": 129.65}, "sites": [["K", "4e", 0, 0.1892, 0.25], ["Li", "4e", 0, 0.8442, 0.25], ["Co", "8f", 0.1865, 0.433, -0.0029], ["Cl", "8f", 0.1378, 0.2724, 0.0932], ["Cl", "8f", 0.1253, 0.0411, 0.742], ["Cl", "8f", 0.1183, 0.4187, 0.5906]], "relaxed_in": "r²SCAN+U+rVV10 (U = 2.3 eV on Co)", "starting_structure": "a calculated one from the Alexandria database"}, "ground_state": {"method": "r²SCAN+U+rVV10", "program": "dft", "energy_above_hull_meV_per_atom": 65, "magnetic_order": "antiferromagnetic"}, "notes_on_the_results": {"notes": ["By Löwdin's projections, Cl1's p orbital along the axis of Vzz holds 1.80 electrons, and the two across it 1.95 each on average; Cl2's p orbital along the axis of Vzz holds 1.80 electrons, and the two across it 1.94 each on average; Cl3's p orbital along the axis of Vzz holds 1.97 electrons, and the two across it 1.83 each on average. These counts move charge from anions to cations, so they compare only between sites with like neighbours, and to about 0.03 electron. In our tests an imbalance of under 0.2 electron followed the gradient poorly.", "Where the asymmetry is near 1, Vzz's sign and axis say little.", "The remaining notes are on the crystal's structure and ground state.", "The crystal's relaxation moved far from the starting structure.", "The electrons with a U may settle in several states, and this is the lowest that a search found in this cell."]}, "run_times": {"this_property": ["r²SCAN+U+rVV10 single point with electric field gradients (20 atoms, 90 k-points, spin-polarised): 2.1 min on 16 vCPUs (Intel Xeon).", "r²SCAN+U+rVV10 single point (20 atoms, 90 k-points, spin-polarised): 3.9 min on 16 vCPUs (Intel Xeon).", "Together these used 95 vCPU-minutes."]}}